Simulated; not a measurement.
{"material": "amorphous SiO₂/largely crystalline HfO₂ with an oxide layer of 50% Ce and 50% Zr", "family": "dipole layers between amorphous silica and largely crystalline hafnia", "design": {"dopant": "Ce", "codopant": "Zr", "share": 50}, "added_cations_1e14_per_cm2": {"Ce": 3.63, "Zr": 3.63}, "method": "Learned potentials made this structure. NEP89 quenched the two films, and PET-MAD relaxed them, and then, with every mass set to 25 u, melted the middle of the stack at 5000 K, held it at 3200 K for 4.5 ps, cooled it to 1400 K in 9 ps and then to 100 K, and relaxed it. r²SCAN at 500 eV (PAW, Γ point, dipole correction) then relaxed it for up to 12 steps, towards 0.12 eV/Å. Atoms tagged 0 stayed where the potentials put them, and those tagged 2 moved as one body. The undoped stacks' and crystalline oxides' values were calculated beforehand in the DFT code, with the same PAW files. A threshold shift is the vacuum step of a blank, which is the same stack with a layer of HfO₂, less this stack's.", "check_against_measurements": "This method missed its check: for six elements, differences between mean shifts were 0.32 V off, where 0.25 was allowed and predicting no change gives 0.44. That supports a large change's direction, and not its size. The other quantities are unchecked. No measured shift was compared for Ce. No measured shift was compared for Zr.", "limits": "There is no silicon channel, gate metal or fixed charge, and the layer was put at the interface by hand. The potentials have no explicit long-range electrostatics. PET-MAD's energies favour large dipoles more than r²SCAN's do, so it probably exaggerates differences between layers. The slab's free faces can set its gap. The melt's height is fixed by an assumed volume for each oxide, which the added thickness mostly repeats.", "note": "This is one small glass. Its step scatters from glass to glass by 0.6 to 1.2 V, depending on the layer, so only the mean of many is a prediction. A state's shares are as the DFT code divides it among the atoms, and another division would give other shares.", "zero_of_the_shifts": "The blank only adds HfO₂ to HfO₂, which should shift nothing, yet its vacuum step lies 0.26 ± 0.05 V from that of the stack with no layer, for an unknown cause. So the zero of these shifts is unsure by about that much, and those from the blank were mostly more negative than the measured ones.", "threshold_shift_of_all_cells_V": {"mean": -0.404, "standard_error": 0.06, "cells": 124, "mean_from_the_stack_with_no_layer": -0.144}, "r2SCAN": {"vacuum_step_hafnia_less_silica_eV": -1.033, "slab_gap_eV": 1.418, "highest_filled_state_shares": {"O": 0.92, "Si": 0.01, "Hf": 0.02, "Ce": 0.04, "Zr": 0.0}, "lowest_empty_state_shares": {"O": 0.03, "Si": 0.0, "Hf": 0.0, "Ce": 0.96, "Zr": 0.0}, "threshold_shift_V": -0.46, "largest_force_left_eV_per_angstrom": 0.082, "dopants": {"Ce": {"effective_coordination_number": 5.72, "oxygen_bond_angstrom": 2.287, "share_of_its_oxygens_on_Si": 0.35, "share_of_its_oxygens_on_Hf": 0.52}, "Zr": {"effective_coordination_number": 5.12, "oxygen_bond_angstrom": 2.06, "share_of_its_oxygens_on_Si": 0.22, "share_of_its_oxygens_on_Hf": 0.5}}, "Si_O_Si_bridges": 43, "oxygens_on_one_Si": 10, "O_O_bonds": 0}, "HSE06_on_that_structure": {"vacuum_step_hafnia_less_silica_eV": -1.088, "slab_gap_eV": 2.894}, "structure_from_the_learned_potentials": {"cell_angstrom": [10.5, 10.5, 29.0], "elements": "O Si Si O O Si Si O O Si O O Si O O O O O Si O O O O O O O O O Si O O Si O O O Si Si O O O Si O O O Si O O Si O O Si Si Si O Si O O O O Si O O Si Si Si O Si Si O O O O Hf Hf O Hf Hf O O O Hf Hf O O O O O O O O O O Hf O O O Hf Hf Hf O O O O O O Hf O Hf O O O O O O O O O Hf Hf Hf O O O Hf O O O Hf O O Hf Hf Hf O O Hf O O Hf O O Hf O Hf Ce O O O Zr O O Zr O Zr O O O O O Zr O O O Ce Ce Ce O O", "tags": "100010111110100100110000101010101110111100001000010111000110101000100110121112112212122212122221121221112221121211222221211111121211212222111122111111111111111111111111", "positions_angstrom": [[0.037, 0.102, 9.749], [2.773, 7.508, 5.895], [5.548, 6.995, 6.699], [3.584, 1.217, 7.64], [2.36, 1.466, 9.859], [3.217, 6.475, 8.405], [10.395, 5.317, 10.411], [2.406, 3.169, 12.016], [4.67, 10.437, 9.786], [6.025, 0.109, 10.672], [8.362, 2.412, 9.141], [2.497, 7.604, 7.494], [1.947, 5.399, 14.242], [8.548, 8.969, 5.737], [0.393, 4.509, 6.473], [6.176, 3.404, 13.458], [6.854, 7.806, 7.211], [10.115, 5.268, 8.836], [3.821, 1.211, 9.215], [8.032, 8.884, 13.84], [9.142, 8.653, 8.307], [6.147, 5.694, 5.937], [2.276, 0.732, 5.507], [8.913, 0.657, 7.274], [1.48, 5.09, 10.662], [10.33, 0.14, 5.13], [0.814, 1.0, 12.012], [8.212, 4.478, 7.181], [1.384, 0.436, 10.635], [4.796, 1.503, 5.357], [9.654, 3.897, 10.897], [2.027, 4.667, 6.427], [3.046, 7.073, 9.916], [5.841, 1.467, 11.563], [4.781, 2.431, 9.552], [0.05, 9.358, 8.728], [5.345, 3.9, 9.475], [0.554, 4.783, 13.618], [5.466, 9.253, 14.442], [2.327, 9.615, 10.668], [6.69, 4.342, 6.638], [7.545, 0.778, 5.014], [4.416, 7.71, 5.743], [2.776, 3.269, 6.017], [6.727, 2.064, 12.781], [5.593, 3.934, 7.78], [2.401, 5.958, 5.459], [9.656, 5.201, 7.289], [9.346, 6.672, 6.678], [8.134, 2.428, 11.965], [8.824, 0.057, 5.742], [2.85, 4.62, 11.448], [1.897, 8.055, 10.557], [0.687, 8.07, 9.494], [1.202, 10.078, 5.835], [2.55, 5.073, 7.915], [4.798, 6.534, 8.059], [9.729, 6.459, 11.297], [4.181, 4.691, 10.421], [6.364, 1.635, 5.77], [6.804, 4.102, 10.25], [6.475, 1.238, 7.353], [8.178, 3.222, 10.533], [3.366, 1.736, 6.124], [7.773, 1.135, 8.336], [0.888, 9.844, 7.425], [6.677, 9.684, 13.434], [8.456, 7.984, 7.003], [6.737, 3.186, 5.526], [6.271, 9.478, 11.835], [7.257, 0.186, 9.584], [1.851, 8.677, 5.241], [4.84, 3.44, 19.854], [4.655, 2.153, 23.561], [8.16, 4.701, 18.338], [8.103, 3.262, 19.804], [1.247, 8.341, 19.846], [2.904, 1.004, 23.985], [9.837, 2.132, 20.088], [8.118, 9.785, 18.509], [2.901, 10.07, 22.457], [6.407, 10.069, 22.456], [6.555, 7.722, 16.442], [4.654, 3.406, 21.979], [1.361, 9.526, 18.212], [6.406, 8.696, 23.926], [9.904, 8.695, 23.937], [8.165, 8.658, 21.974], [9.771, 7.711, 15.646], [2.902, 6.257, 23.986], [6.409, 7.256, 19.761], [4.654, 0.681, 22.17], [9.902, 4.815, 22.462], [8.154, 5.934, 22.166], [6.405, 1.004, 23.984], [2.871, 9.834, 20.292], [6.527, 6.078, 17.806], [4.654, 7.403, 23.558], [4.942, 8.906, 16.451], [1.146, 8.657, 21.974], [8.156, 3.408, 21.977], [9.998, 9.825, 20.263], [6.456, 4.573, 20.394], [6.365, 9.788, 20.326], [1.153, 0.684, 22.168], [2.901, 4.816, 22.464], [4.653, 5.931, 22.171], [1.016, 3.316, 19.849], [6.444, 2.104, 20.084], [6.406, 3.445, 23.932], [1.352, 1.677, 18.681], [8.156, 0.684, 22.165], [4.626, 7.206, 17.883], [5.033, 6.718, 13.736], [1.153, 3.406, 21.982], [2.9, 8.696, 23.925], [6.404, 6.256, 23.984], [8.156, 2.151, 23.559], [6.404, 4.817, 22.461], [6.33, 5.306, 14.186], [4.655, 8.656, 21.974], [6.392, 5.118, 16.086], [4.639, 9.673, 18.378], [6.398, 0.594, 18.698], [0.939, 4.513, 18.243], [8.398, 7.203, 18.09], [9.9, 4.63, 20.322], [8.156, 7.403, 23.557], [2.897, 4.147, 20.22], [9.9, 3.443, 23.935], [8.142, 8.332, 19.871], [2.919, 0.448, 18.398], [1.151, 7.404, 23.558], [1.121, 9.545, 14.52], [9.901, 6.252, 23.986], [9.904, 10.065, 22.459], [9.904, 1.0, 23.986], [1.152, 5.932, 22.17], [4.642, 8.257, 19.846], [2.901, 7.182, 19.874], [3.046, 0.344, 16.387], [9.871, 5.852, 18.629], [2.904, 3.446, 23.937], [1.153, 2.15, 23.564], [2.933, 5.692, 17.73], [6.36, 10.452, 16.712], [2.976, 5.444, 12.884], [8.148, 1.746, 18.296], [2.224, 0.621, 14.544], [10.018, 10.201, 16.711], [7.018, 0.782, 13.734], [9.869, 0.599, 18.661], [1.011, 2.208, 14.418], [0.554, 2.89, 12.702], [1.458, 6.939, 14.521], [4.413, 1.763, 18.731], [8.144, 5.906, 13.707], [1.59, 7.669, 12.077], [4.841, 4.697, 18.28], [1.024, 8.551, 16.271], [3.132, 8.178, 15.899], [9.969, 7.265, 20.093], [0.989, 7.056, 17.895], [9.798, 7.086, 13.39], [8.199, 9.159, 16.203], [3.392, 8.11, 13.509], [3.397, 10.238, 13.266], [2.668, 4.928, 15.607]]}, "structure_after_r2SCAN": {"cell_angstrom": [10.5, 10.5, 29.0], "elements": "O Si Si O O Si Si O O Si O O Si O O O O O Si O O O O O O O O O Si O O Si O O O Si Si O O O Si O O O Si O O Si O O Si Si Si O Si O O O O Si O O Si Si Si O Si Si O O O O Hf Hf O Hf Hf O O O Hf Hf O O O O O O O O O O Hf O O O Hf Hf Hf O O O O O O Hf O Hf O O O O O O O O O Hf Hf Hf O O O Hf O O O Hf O O Hf Hf Hf O O Hf O O Hf O O Hf O Hf Ce O O O Zr O O Zr O Zr O O O O O Zr O O O Ce Ce Ce O O", "tags": "100010111110100100110000101010101110111100001000010111000110101000100110121112112212122212122221121221112221121211222221211111121211212222111122111111111111111111111111", "positions_angstrom": [[0.127, 0.075, 9.787], [2.773, 7.508, 5.895], [5.548, 6.995, 6.699], [3.584, 1.217, 7.64], [2.496, 1.358, 9.906], [3.217, 6.475, 8.405], [10.448, 5.184, 10.385], [2.512, 3.026, 11.996], [4.745, 10.289, 9.683], [6.087, -0.062, 10.597], [8.388, 2.42, 9.081], [2.497, 7.604, 7.494], [2.212, 5.203, 14.152], [8.548, 8.969, 5.737], [0.393, 4.509, 6.473], [6.301, 3.108, 13.44], [6.854, 7.806, 7.211], [10.115, 5.268, 8.836], [3.925, 1.119, 9.192], [8.397, 8.655, 13.524], [9.142, 8.653, 8.307], [6.147, 5.694, 5.937], [2.276, 0.732, 5.507], [8.913, 0.657, 7.274], [1.524, 4.906, 10.605], [10.33, 0.14, 5.13], [1.026, 0.812, 12.094], [8.212, 4.478, 7.181], [1.51, 0.322, 10.654], [4.796, 1.503, 5.357], [9.682, 3.802, 10.89], [2.027, 4.667, 6.427], [3.037, 6.987, 9.93], [5.835, 1.206, 11.589], [4.955, 2.29, 9.538], [0.05, 9.358, 8.728], [5.4, 3.806, 9.45], [0.78, 4.613, 13.593], [5.849, 8.914, 14.243], [2.407, 9.48, 10.673], [6.69, 4.342, 6.638], [7.545, 0.778, 5.014], [4.416, 7.71, 5.743], [2.776, 3.269, 6.017], [6.836, 1.798, 12.711], [5.593, 3.934, 7.78], [2.401, 5.958, 5.459], [9.656, 5.201, 7.289], [9.346, 6.672, 6.678], [8.171, 2.228, 11.835], [8.824, 0.057, 5.742], [2.908, 4.461, 11.365], [1.874, 7.96, 10.555], [0.693, 8.053, 9.47], [1.202, 10.078, 5.835], [2.55, 5.073, 7.915], [4.798, 6.534, 8.059], [9.817, 6.368, 11.223], [4.199, 4.561, 10.317], [6.364, 1.635, 5.77], [6.834, 4.041, 10.266], [6.475, 1.238, 7.353], [8.213, 3.158, 10.506], [3.366, 1.736, 6.124], [7.773, 1.135, 8.336], [0.888, 9.844, 7.425], [6.987, 9.402, 13.203], [8.456, 7.984, 7.003], [6.737, 3.186, 5.526], [6.46, 9.232, 11.642], [7.329, 0.148, 9.554], [1.851, 8.677, 5.241], [5.313, 3.052, 19.626], [5.142, 1.722, 23.321], [8.644, 4.297, 18.067], [8.58, 2.875, 19.553], [1.706, 7.948, 19.62], [3.391, 0.574, 23.745], [10.306, 1.748, 19.864], [8.586, 9.411, 18.254], [3.389, 9.639, 22.217], [6.894, 9.638, 22.216], [7.113, 7.463, 16.286], [5.142, 2.975, 21.739], [1.817, 9.173, 18.012], [6.894, 8.265, 23.686], [10.392, 8.264, 23.697], [8.653, 8.227, 21.734], [10.083, 7.539, 15.487], [3.39, 5.826, 23.746], [6.851, 6.891, 19.524], [5.142, 0.25, 21.93], [10.389, 4.384, 22.222], [8.641, 5.503, 21.926], [6.893, 0.573, 23.744], [3.37, 9.406, 20.057], [7.021, 5.738, 17.62], [5.141, 6.972, 23.318], [5.435, 8.518, 16.233], [1.634, 8.226, 21.734], [8.644, 2.977, 21.737], [10.464, 9.406, 20.03], [6.946, 4.18, 20.138], [6.835, 9.393, 20.082], [1.641, 0.254, 21.928], [3.388, 4.386, 22.224], [5.14, 5.5, 21.931], [1.5, 2.936, 19.632], [6.921, 1.714, 19.868], [6.893, 3.014, 23.692], [1.844, 1.297, 18.53], [8.644, 0.253, 21.925], [5.086, 6.85, 17.612], [5.275, 6.45, 13.616], [1.641, 2.975, 21.742], [3.388, 8.266, 23.685], [6.892, 5.825, 23.744], [8.644, 1.72, 23.319], [6.892, 4.387, 22.221], [6.589, 5.04, 14.019], [5.143, 8.225, 21.734], [6.704, 4.85, 15.899], [5.088, 9.315, 18.127], [6.856, 0.23, 18.496], [1.45, 4.148, 18.032], [8.867, 6.784, 17.938], [10.368, 4.229, 20.077], [8.643, 6.972, 23.317], [3.378, 3.758, 19.996], [10.387, 3.012, 23.695], [8.619, 7.946, 19.626], [3.383, 0.096, 18.136], [1.638, 6.973, 23.318], [1.475, 9.287, 14.328], [10.388, 5.821, 23.746], [10.392, 9.634, 22.219], [10.392, 0.569, 23.746], [1.639, 5.501, 21.93], [5.087, 7.895, 19.607], [3.366, 6.772, 19.595], [3.296, 0.168, 16.145], [10.346, 5.466, 18.405], [3.392, 3.015, 23.697], [1.641, 1.72, 23.324], [3.391, 5.339, 17.55], [6.757, 10.171, 16.479], [3.131, 5.338, 12.738], [8.612, 1.364, 18.062], [2.461, 0.427, 14.334], [10.505, 9.991, 16.494], [7.298, 0.494, 13.564], [10.343, 0.232, 18.467], [1.174, 2.017, 14.415], [0.68, 2.726, 12.748], [1.778, 6.724, 14.496], [4.886, 1.393, 18.496], [8.394, 5.598, 13.539], [1.588, 7.525, 12.059], [5.289, 4.358, 18.093], [1.429, 8.29, 16.092], [3.549, 7.991, 15.688], [10.462, 6.857, 19.884], [1.427, 6.706, 17.643], [10.051, 6.897, 13.295], [8.614, 9.083, 15.911], [3.672, 7.91, 13.372], [3.742, 10.016, 13.146], [3.01, 4.63, 15.42]]}, "run_times": ["melt and quench of 2 cells with the learned potential PET-MAD, 64 runs (168 atoms): 3,961 to 6,236 s each on 4 vCPUs (AMD EPYC, Intel Xeon).", "r²SCAN relaxation, 126 runs (168 atoms): 419 to 7,261 s each on 16 vCPUs (AMD EPYC, Intel Xeon).", "HSE06 single point, 4 runs (168 atoms): 572 to 2,660 s each on 16 vCPUs (AMD EPYC, Intel Xeon).", "r²SCAN relaxation, with no result as it passed its time limit: 21,604 s on 16 vCPUs (AMD EPYC)."]}